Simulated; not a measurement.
{"formula": "LaAg2Cl5", "space_group": "C2/c", "property": "Bader charges", "method": {"name": "r²SCAN+rVV10, with Bader's analysis of the density", "program": "our DFT code", "known_error": "In our tests on over 100 crystals, our DFT code's and VASP's mean charges of an element differed by 0.01 e in the median, and by about 0.3 e at most, in perchlorates, where our DFT code's match a calculation with all the electrons."}, "notes": ["Sites are numbered by element in the order of the structure's list, and are given only where an element's atoms differ by 0.05 e or more.", "A Bader charge is not an oxidation state: in a salt it's usually smaller, and in an alloy it also counts how the atoms share the space.", "Our own script averages the atoms' charges, and gives any maximum of the density on a bond between two like atoms of a non-metal or metalloid to those atoms.", "The remaining notes are on the crystal's structure and ground state.", "r²SCAN+rVV10 puts Cu's and Ag's filled d levels too high, so such a compound's gap is typically 1 to 2 eV too narrow, and can close."], "values": {"mean_charges_e": {"Ag": 0.62, "La": 2.12, "Cl": -0.67}, "charges_of_unlike_sites_e": {"Cl1": -0.72, "Cl2": -0.66, "Cl3": -0.66}, "mean_basin_volumes_Å3": {"Ag": 19.7, "La": 20.8, "Cl": 30.3}}, "structure": {"cell": {"a": 12.919, "b": 7.037, "c": 10.064, "beta": 111.43}, "sites": [["Ag", "8f", 0.1168, 0.467, 0.191], ["La", "4a", 0, 0, 0], ["Cl", "4e", 0, 0.8155, 0.25], ["Cl", "8f", 0.0938, 0.3361, 0.4452], ["Cl", "8f", 0.2078, 0.1504, 0.1457]], "relaxed_in": "r²SCAN+rVV10", "starting_structure": "a calculated one from the Alexandria database"}, "ground_state": {"method": "r²SCAN+rVV10", "program": "our DFT code", "energy_above_hull_meV_per_atom": 97, "magnetic_order": "none"}, "run_times": {"this_property": ["Our DFT code, r²SCAN+rVV10 single point with Bader charges (16 atoms, 98 k-points): 20 s on 16 vCPUs (Intel Xeon)."]}}